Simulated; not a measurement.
{"formula": "Sc2Rh5SiB2", "space_group": "P4/mbm", "property": "Seebeck coefficient against doping and temperature", "of": {"carriers": "holes"}, "method": {"name": "Boltzmann equation at a constant relaxation time, on HSE06's bands with spin–orbit coupling, as our own script fitted them to its levels and r²SCAN's", "program": "The DFT code and BoltzTraP2 26.3.1", "known_error": "In our tests on five undoped semimetals at 300 K, it had the wrong sign in two, and missed the measured coefficients by 8 to 79 μV/K, while it gave another, Fe₂VAl, a false gap of about 1 eV. In later tests with the DFT code on ScAs and WSi₂, whose bands overlap by over 1 eV, it had the right signs, and missed their small coefficients by up to 7 μV/K. Our only test on a doped crystal whose bands overlap by over 0.1 eV in r²SCAN was Cu₃SbSe₄, which is really a semiconductor, and there it missed measured coefficients by up to 370 μV/K. Our checks add no k-points between the lines that a note describes, so a value can occasionally be off by several times what they show, above all where many bands cross near an edge, as in a supercell."}, "notes": ["Each mass is that of one parabolic band with as many holes and the same conductivity or Seebeck coefficient. Those are of the holes alone, and count the undoped crystal's own among them. The Seebeck mass is null where no such band was found.", "The values without an axis are for grains of all orientations side by side.", "While one sign of carrier conducts, the coefficient depends on how the relaxation time changes with energy, and not on its length. The second set of values has scattering in proportion to the density of states, which in doped crystals missed measurements by more, nearly always falling short, and sometimes had the wrong sign. Among undoped semimetals it had the measured sign in CoSi, NbP, NbAs, TaAs and ScAs, but on r²SCAN's bands not in Fe₂VAl.", "Doping only moves the Fermi level in the static crystal's bands, which is crude at 10²¹ per cm³. Phonon drag and polarons are left out, and whether the crystal can be so doped or so heated isn't calculated."], "caution": "Some of these results are doubtful; see the notes after them.", "structure": {"cell": {"a": 9.106, "c": 3.105}, "sites": [["Sc", "4g", 0.1745, 0.6745, 0], ["Rh", "2c", 0, 0.5, 0.5], ["Rh", "8j", 0.071, 0.2123, 0.5], ["Si", "2a", 0, 0, 0], ["B", "4g", 0.3759, 0.8759, 0]], "relaxed_in": "r²SCAN", "starting_structure": "a calculated one from the Materials Cloud three-dimensional crystals database, as copied in the data set Massive Atomic Diversity"}, "values": {"net_doping_per_cm3": [1e+18, 1e+19, 1e+20, 1e+21], "seebeck_coefficient_microvolt_per_K": {"300 K": [-9, -9, -10, -15], "600 K": [-18, -18, -19, -26], "900 K": [-26, -26, -26, -32]}, "seebeck_coefficient_with_scattering_by_density_of_states_microvolt_per_K": {"300 K": [-12, -12, -12, -15], "600 K": [-18, -19, -19, -27], "900 K": [-23, -23, -25, -35]}, "seebeck_coefficient_by_axis_microvolt_per_K": {"a": {"300 K": [-7, -7, -7, -10], "600 K": [-17, -17, -18, -19], "900 K": [-27, -27, -26, -20]}, "c": {"300 K": [-10, -10, -10, -15], "600 K": [-18, -18, -19, -27], "900 K": [-25, -26, -26, -34]}}, "conductivity_over_relaxation_time_1e18_per_ohm_m_s": {"300 K": [250, 250, 250, 220], "600 K": [250, 250, 240, 220], "900 K": [240, 240, 240, 220]}, "conductivity_over_relaxation_time_by_axis_1e18_per_ohm_m_s": {"a": {"300 K": [45, 45, 45, 41], "600 K": [45, 45, 45, 41], "900 K": [46, 46, 46, 42]}, "c": {"300 K": [660, 660, 650, 580], "600 K": [650, 650, 640, 570], "900 K": [630, 630, 630, 570]}}, "undoped_seebeck_coefficient_microvolt_per_K": {"300 K": -9, "600 K": -18, "900 K": -26}, "undoped_seebeck_coefficient_with_scattering_by_density_of_states_microvolt_per_K": {"300 K": -12, "600 K": -18, "900 K": -23}, "undoped_seebeck_coefficient_by_axis_microvolt_per_K": {"a": {"300 K": -7, "600 K": -17, "900 K": -27}, "c": {"300 K": -10, "600 K": -18, "900 K": -25}}, "undoped_conductivity_over_relaxation_time_1e18_per_ohm_m_s": {"300 K": 250, "600 K": 250, "900 K": 240}, "undoped_conductivity_over_relaxation_time_by_axis_1e18_per_ohm_m_s": {"a": {"300 K": 45, "600 K": 45, "900 K": 46}, "c": {"300 K": 660, "600 K": 650, "900 K": 630}}, "undoped_carriers_of_each_sign_per_cm3": {"300 K": 5.4e+21, "600 K": 5.4e+21, "900 K": 5.4e+21}, "fermi_level_below_the_valence_band_top_eV": {"300 K": [1.13, 1.14, 1.14, 1.22], "600 K": [1.13, 1.13, 1.14, 1.22], "900 K": [1.13, 1.13, 1.14, 1.21]}, "conductivity_mass_in_electron_masses": {"300 K": [3.4, 3.4, 3.4, 3.6], "600 K": [3.4, 3.4, 3.4, 3.6], "900 K": [3.3, 3.3, 3.4, 3.5]}, "seebeck_mass_in_electron_masses": {"300 K": [null, null, null, null], "600 K": [null, null, null, null], "900 K": [null, null, null, 0.21]}, "overlap_of_these_bands_eV": 1.91}, "ground_state": {"method": "r²SCAN", "program": "dft", "energy_above_hull_meV_per_atom": 0, "magnetic_order": "none"}, "notes_on_the_results": {"notes": ["The bands are r²SCAN's, corrected by a fit to HSE06's own levels at 63 k-points. Near the edges the fit misses a point that is left out of it by about 16 meV, on average.", "The bands have an overlap of 1.91 eV. A narrow gap or an overlap can change much with the method, and these results with it.", "Within 0.3 eV of their top, the valence bands have maxima at a point near k = (0.5, 0, 0.21) (4 valleys). Here k is in the reciprocal axes of the conventional cell. Valleys with a barrier of under 15 meV between them count as one. Where two bands cross, the interpolation can make the crossing look like a valley.", "The sums count the calculated bands' states within 1.2 eV of the band edges, with BoltzTraP2's limit on the Fermi function's argument (fd._FD_XMAX) set to 60. For the second set, our script finds the mean squared velocity at each energy in bins of 0.005 meV, on up to eight randomly shifted k-meshes.", "BoltzTraP2 interpolated the bands from 1,337 k-points that symmetry leaves distinct, and misses further points in and around the overlap by about 3 meV. The crystal's lattice planes lie up to 9.1 Å apart, so each k-point near a band edge was put on a line of 12 across the zone, at right angles to those planes. As a check, the sums were repeated with lines of half as many, and on a coarser mesh of the interpolated bands, each time with other random shifts. That changes the given tables of Seebeck coefficients and conductivities by 1% or less, with a coefficient's size taken as at least 86 μV/K and at most 500.", "If the real crystal has a gap, even HSE06 may leave it too narrow or closed, since the structure was relaxed without one, which can move the bonds that set it.", "The undoped crystal's own electrons and holes change the coefficient by 10 μV/K or more up to 10²¹ per cm³ at 300 K, up to 10²¹ at 600 K and up to 10²¹ at 900 K, and the second set's often at heavier doping and lower temperature too. Those values, of which some even have their sign reversed, hang on the overlap, and on giving electrons and holes the same relaxation time.", "The undoped values hang on the overlap, and the coefficient above all on the assumption that electrons and holes have the same relaxation time.", "No doping that was calculated gives the coefficient the carriers' own sign, so they have no power factor."]}, "run_times": {"this_property": ["r²SCAN+SOC single point with band energies, 20 runs (20 atoms, 224 k-points): from 30 s (bands at 9 k-points) to 66 s (bands at 51 k-points) on 16 vCPUs (AMD EPYC), summing to 18 min.", "Gaussian-process model of a hybrid's correction to the bands, 5 runs: 1 to 3 s each on 4 vCPUs, summing to 10 s.", "HSE06+SOC single point with band energies, 9 runs (20 atoms, 20 k-points, bands at 6 k-points, light settings): 68 to 94 s each on 32 vCPUs (AMD EPYC), summing to 12 min.", "r²SCAN+SOC single point with band energies, 12 runs (20 atoms, 224 k-points): from 67 s to 4.7 min (both of those: bands at 59 k-points) on 16 vCPUs (Intel Xeon), summing to 26 min.", "BoltzTraP2, band interpolation and Boltzmann transport, 3 runs (20 atoms, 28 bands): from 85 s (1,141 irreducible k-points) to 1.8 min (1,337 irreducible k-points) on 4 vCPUs, summing to 4.7 min.", "BoltzTraP2, band interpolation and search for valleys (20 atoms, 28 bands, 639 irreducible k-points): 12 s on 4 vCPUs (Intel Xeon).", "Together these used 18 vCPU-hours."]}}